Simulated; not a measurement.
{"formula": "Ba2UO2(PO4)2", "space_group": "P-1", "property": "orbital make-up of the electronic states", "method": {"name": "r²SCAN, with Löwdin's projections of the states", "program": "our DFT code", "known_error": "In our tests on 61 crystals, our DFT code and VASP agreed within 0.05 eV on a centre and 1 point on a share nine times in ten, but another choice of orbitals often changes a share by 10 to 60% of itself, and typically moves a centre by 0.1 eV, or by 0.3 for an early metal's d and 0.7 for a metal's p."}, "notes": ["Our DFT code projects the states on free atoms' orbitals, made orthogonal by Löwdin's method, and our own script averages over energy, so counts and shares are approximate.", "A shell's centre is the mean energy of the middle 80% of its filled states, over all its element's atoms, and its marks are the means around their 10% and 90% points. Its count includes its share of the bonds, so a formally empty shell has one too.", "What a shell has below the lowest energy that is counted, as in the 2s bands of N, O and F, is left out, so its count can be short.", "Energies are from the valence-band top, and states are counted down to −12 eV, or −17 for Ba 5p. A shell may have gaps between its marks, so its centre is a mean and needn't be a level. Weight in a distant band can pull a mark far out, and the centre too.", "In reality the 5f states of U are much changed by spin–orbit coupling and by correlation, which are left out, so their figures are only a rough guide.", "The shares of the highest filled and the lowest empty state are means over any states that are degenerate with them. Those within 0.3 eV can differ, since a flatter band nearby can outweigh that state.", "The rest of the states lies in shells that aren't named, such as most elements' outer s, or in no orbital, as between the atoms. Most metals' empty p shells aren't projected on, so their neighbours' counts and shares take in part of that weight.", "The empty d shell of Ba is projected on for the shares, and not for the counts.", "The d shells of Ba and U are wide enough to take in part of the neighbours' states, so their weight in the filled states can be too high.", "These states are calculated without spin–orbit coupling, which would split Ba 5p.", "The remaining notes are on the crystal's structure and ground state.", "Where empty 5f levels set the gap, that in r²SCAN can be far narrower than a hybrid functional's, and we haven't tested it against measurement.", "With spin–orbit coupling a gap in r²SCAN is usually too narrow, so it needn't be nearer the real one than the gap without."], "values": {"filled_shells": {"Ba 5p": {"electrons_per_atom": 5.9, "centre_eV": -10.12, "lower_mark_eV": -10.3, "upper_mark_eV": -9.0}, "U 6d": {"electrons_per_atom": 1.7, "centre_eV": -3.51, "lower_mark_eV": -6.0, "upper_mark_eV": -1.8}, "U 5f": {"electrons_per_atom": 2.6, "centre_eV": -1.73, "lower_mark_eV": -3.8, "upper_mark_eV": -0.3}, "P 3p": {"electrons_per_atom": 1.0, "centre_eV": -4.62, "lower_mark_eV": -5.4, "upper_mark_eV": -2.6}, "O 2p": {"electrons_per_atom": 4.9, "centre_eV": -2.38, "lower_mark_eV": -5.4, "upper_mark_eV": -0.4}}, "shares_within_0.3_eV_of_the_valence_band_top_percent": {"O 2p": 87, "U 5f": 7, "Ba 5d": 1, "the rest": 4}, "shares_within_0.3_eV_of_the_conduction_band_bottom_percent": {"U 5f": 94, "O 2p": 4, "the rest": 1}, "shares_of_the_highest_filled_state_percent": {"O 2p": 88, "U 5f": 7, "Ba 5d": 1, "the rest": 4}, "shares_of_the_lowest_empty_state_percent": {"U 5f": 98, "O 2p": 1, "the rest": 1}}, "structure": {"cell": {"a": 6.755, "b": 8.674, "c": 9.163, "alpha": 105.51, "beta": 94.42, "gamma": 110.27}, "sites": [["Ba", "2i", 0.15, 0.0455, 0.2609], ["Ba", "2i", 0.1844, 0.5803, 0.8066], ["U", "2i", 0.4974, 0.7462, 0.2876], ["P", "2i", 0.2089, 0.821, 0.5298], ["P", "2i", 0.2258, 0.3086, 0.0364], ["O", "2i", 0.0019, 0.8086, 0.9617], ["O", "2i", 0.0572, 0.7212, 0.6154], ["O", "2i", 0.1426, 0.7391, 0.3517], ["O", "2i", 0.2071, 0.008, 0.5735], ["O", "2i", 0.2471, 0.5017, 0.1016], ["O", "2i", 0.2546, 0.2855, 0.8656], ["O", "2i", 0.3934, 0.2733, 0.1268], ["O", "2i", 0.4421, 0.834, 0.5619], ["O", "2i", 0.4133, 0.388, 0.6269], ["O", "2i", 0.4298, 0.8676, 0.1735]], "relaxed_in": "r²SCAN", "starting_structure": "a measured one from the Crystallography Open Database"}, "ground_state": {"method": "r²SCAN", "program": "our DFT code", "energy_above_hull_meV_per_atom": 0, "magnetic_order": "none"}, "notes_on_the_results": {"notes": ["The highest energy at which Ba 5p holds most of the states is −9.92 eV, and the next band begins 2.45 eV above that."]}, "run_times": {"this_property": ["Our DFT code, r²SCAN single point with density of states, 2 runs (30 atoms, 48 k-points, 441-point k-mesh for the density of states): 1.8 to 2.0 min each on 16 vCPUs (AMD EPYC).", "Of these, the runs added for the analysis of the shells (methods run: r²SCAN) used 29 vCPU-minutes.", "Of these, the runs added for the analysis of the band edges (methods run: r²SCAN) used 31 vCPU-minutes.", "A calculation may also rest on runs that weren't added for it."]}}